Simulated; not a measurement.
{"formula": "Cs2K3PuO6", "space_group": "C2/m", "property": "magnetic ground state among collinear orders", "method": {"name": "r²SCAN", "program": "dft", "known_error": "On compounds of Ce, Yb and the actinides in our tests, it told rightly whether a magnet has a net moment or is an antiferromagnet in 29 of 41, and gave moments to 30 of 43 that have no magnetic order."}, "notes": ["The moments are spins alone, and a site's is that within a sphere whose radius is about 0.4 of its atom's shortest bond.", "A label such as O1 counts that element's sites, in the structure's order.", "The values with spin–orbit coupling rest on a further run, with no atom moved and the spins started along c. All the others leave it out. A small change in an actinide's spin doesn't show that the coupling matters little.", "A partly filled 5f shell has several states in r²SCAN, and a calculation can end in one that is up to 0.1 eV per atom above the lowest, with another gap and another ranking of the magnetic orders.", "The moments on plutonium are the spins alone, without the orbital moment, which opposes the spin and is usually as large or larger. The real moments on plutonium, and their order, may be quite different, or they may vanish.", "r²SCAN puts the filled 5f levels of plutonium too high and the empty ones too low, so the real gap may be much wider than r²SCAN's, as it was by 1.5 to 2 eV in our tests of three dioxides.", "With spin–orbit coupling a gap in r²SCAN is usually too narrow, so it needn't be nearer the real one than the gap without."], "caution": "Some of these results are doubtful; see the notes after them.", "values": {"magnetic_order": "ferromagnetic", "kind_of_order_is_decided_in_this_method": false, "net_moment_μB_per_formula_unit": 1.0, "magnetisation_T": 0.047, "site_moments_μB": {"Pu": 1.2, "O1": -0.07, "O2": -0.07}, "with_spin_orbit": {"sizes_of_spin_moments_μB": {"Pu": 1.1}, "net_spin_moment_μB_per_formula_unit": 0.96}, "without_it_on_the_same_k_points": {"sizes_of_spin_moments_μB": {"Pu": 1.2}, "net_spin_moment_μB_per_formula_unit": 1.0}, "list_of_orders": [{"order": "spins opposed in none of the Pu–Pu pairs at 6.35 Å, none at 7.00 Å and all at 7.04 Å", "energy_meV_per_magnetic_atom": -0.1}, {"order": "spins opposed in none of the Pu–Pu pairs at 6.35 Å, all at 7.00 Å and half at 7.04 Å", "energy_meV_per_magnetic_atom": -0.1}, {"order": "spins opposed in all of the Pu–Pu pairs at 6.35 Å, none at 7.00 Å and none at 7.04 Å", "energy_meV_per_magnetic_atom": -0.1}, {"order": "parallel spins", "energy_meV_per_magnetic_atom": 0}]}, "structure": {"cell": {"a": 6.999, "b": 12.221, "c": 6.352, "beta": 112.85}, "sites": [["Cs", "4g", 0, 0.1693, 0], ["K", "2c", 0, 0, 0.5], ["K", "4h", 0, 0.3497, 0.5], ["Pu", "2b", 0, 0.5, 0], ["O", "4i", 0.3266, 0, 0.1878], ["O", "8j", 0.1842, 0.3834, 0.2084]], "relaxed_in": "r²SCAN", "starting_structure": "a calculated one from the Alexandria database"}, "ground_state": {"method": "r²SCAN", "program": "dft", "energy_above_hull_meV_per_atom": 29}, "notes_on_the_results": {"notes": ["By their coarse meshes of k-points, the list's energies can be several meV off.", "The lowest orders that were compared lie within 1 meV per magnetic atom of each other, so in this method the crystal would order only below about 10 K, if at all, unless other pairs of spins couple more strongly.", "The magnetic order is undecided, since the lowest states are too close to rank with confidence. One of them has opposed spins and no net moment, and the values are for another.", "This is the lowest state found from seven collinear starts. The list's distances and energies, per Pu, are from rougher runs with fewer k-points, on the structure relaxed from parallel spins. With the full k-points, and relaxed only where that promised a gain, the best other state lies within 0.1 meV per Pu of it. The list leaves out further states, from 0.0 up."]}}